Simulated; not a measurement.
{"formula": "Li3TaO4", "space_group": "C2/c", "property": "band gap", "method": {"name": "HSE06, without phonons or spin–orbit coupling, but for the values that name the coupling", "program": "dft", "known_error": "In our tests on 35 oxides of early transition metals to which it gave over 4 eV, HSE06's gap was always wider than the measured one, mostly an edge of absorption, by 1.0 eV on average."}, "notes": ["HSE06's band edges were sought on its k-mesh, at points where the ground state's bands lie at or near their edges, and where its own levels pointed to a narrower gap. So a place that symmetry doesn't fix is usually taken from those bands, and is only rough.", "The change that spin–orbit coupling makes to the gap is from HSE06 made self-consistent with it.", "Coordinates of k are in the reciprocal axes of the conventional cell."], "structure": {"cell": {"a": 8.481, "b": 8.495, "c": 9.28, "beta": 117.08}, "sites": [["Li", "8f", 0.0411, 0.1021, 0.1251], ["Li", "8f", 0.1809, 0.3767, 0.3636], ["Li", "8f", 0.1868, 0.1186, 0.8863], ["Ta", "8f", 0.0796, 0.3583, 0.6248], ["O", "8f", 0.0578, 0.3905, 0.1126], ["O", "8f", 0.0605, 0.1373, 0.6178], ["O", "8f", 0.1657, 0.3761, 0.8625], ["O", "8f", 0.1956, 0.1249, 0.3678]], "relaxed_in": "r²SCAN", "starting_structure": "a measured one from the Crystallography Open Database"}, "values": {"band_gap_eV": 6.24, "gap_type": "indirect", "valence_top_at": "near k = (0.35, 0.33, 0.32)", "conduction_bottom_at": "Γ", "least_direct_gap_eV": 6.32, "least_direct_gap_at": "near k = (0.05, 0.17, 0)", "band_gap_with_spin_orbit_eV": 6.21, "least_direct_gap_with_spin_orbit_eV": 6.28}, "measured": ["Measured: smallest direct gap 4.85 eV (diffuse reflectance)."], "ground_state": {"method": "r²SCAN", "program": "dft", "energy_above_hull_meV_per_atom": 0, "band_gap_eV": 5.15, "band_gap_with_spin_orbit_eV": 5.1, "magnetic_order": "none"}, "run_times": {"this_property": ["HSE06 single point with band energies, 2 runs (32 atoms): 46 s (12 k-points, bands at 2 k-points) and 73 s (18 k-points, bands at 3 k-points) on 16 vCPUs (AMD EPYC).", "HSE06+SOC single point with band energies (32 atoms, 12 k-points, bands at 2 k-points): 4.4 min on 32 vCPUs (Intel Xeon).", "Together these used 2.9 vCPU-hours."]}}